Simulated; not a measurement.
{"formula": "Ti4V2Ga3", "space_group": "C2/m", "property": "electric field gradients and quadrupole couplings", "method": {"name": "r²SCAN", "program": "dft", "known_error": "In our tests on 74 crystals, none a known magnet or with a U, 83 quadrupole couplings lay typically 10% from the measured ones, but small ones can be far off, and in four salts with nearly degenerate d orbitals Fe's Mössbauer splittings were mostly 1.6 to 3 times too large."}, "notes": ["The gradients are for atoms at rest. Vzz is the tensor's principal value of largest size. A coupling is the size of eQVzz/h, for the isotope's tabulated quadrupole moment Q (Stone, IAEA, INDC(NDS)-0833, 2021). A site's number counts its element's sites in the structure's order.", "The gradients are those of the magnetic state, whose order, uneven filling of the orbitals or slight distortion can give a site a gradient or an asymmetry that the structure's symmetry forbids. Where it makes a site's atoms differ, the largest is given. An NQR line leaves out the hyperfine field of that order, which would split it."], "caution": "Some of these results are doubtful; see the notes after them.", "structure": {"cell": {"a": 13.349, "b": 3.212, "c": 6.994, "beta": 111.32}, "sites": [["Ti", "4i", 0.2062, 0, 0.319], ["Ti", "4i", 0.4585, 0, 0.6665], ["V", "4i", 0.3307, 0, 0.007], ["Ga", "2a", 0, 0, 0], ["Ga", "4i", 0.1325, 0, 0.6685]], "relaxed_in": "r²SCAN", "starting_structure": "a calculated one from the Alexandria database"}, "values": {"sites": {"Ti1": {"Vzz_1e21_V_per_m2": 1.69, "asymmetry": 0.67, "isotope": "49Ti", "quadrupole_coupling_size_MHz": 10.1, "highest_NQR_line_MHz": 2.05}, "Ti2": {"Vzz_1e21_V_per_m2": 1.33, "asymmetry": 0.76, "isotope": "49Ti", "quadrupole_coupling_size_MHz": 7.93, "highest_NQR_line_MHz": 1.59}, "V": {"Vzz_1e21_V_per_m2": 0.91, "asymmetry": 0.92, "isotope": "51V", "quadrupole_coupling_size_MHz": 1.14, "highest_NQR_line_MHz": 0.222}, "Ga1": {"Vzz_1e21_V_per_m2": -7.42, "asymmetry": 0.4, "Vzz_axis": "at 47° to its shortest bond (to Ti)", "isotope": "69Ga", "quadrupole_coupling_size_MHz": 30.7, "highest_NQR_line_MHz": 15.7}, "Ga2": {"Vzz_1e21_V_per_m2": 4.14, "asymmetry": 0.35, "Vzz_axis": "along b", "isotope": "69Ga", "quadrupole_coupling_size_MHz": 17.1, "highest_NQR_line_MHz": 8.73}}}, "ground_state": {"method": "r²SCAN", "program": "dft", "energy_above_hull_meV_per_atom": 106, "magnetic_order": "antiferromagnetic"}, "notes_on_the_results": {"notes": ["By Löwdin's projections, Ga1's p orbital along the axis of Vzz holds 1.02 electrons, and the two across it 0.85 each on average; Ga2's p orbital along the axis of Vzz holds 0.83 electrons, and the two across it 0.96 each on average. These counts move charge from anions to cations, so they compare only between sites with like neighbours, and to about 0.03 electron. In our tests an imbalance of under 0.2 electron followed the gradient poorly.", "At Ti1, Ti2 and V, a coarser mesh of k-points may change the gradient by up to a quarter, or by 0.04 × 10²¹ V/m² where it is small.", "Where the asymmetry is near 1, Vzz's sign and axis say little.", "The remaining notes are on the crystal's structure and ground state.", "Only some starts reach its moments, and DFT often gives such a metal moments that the real one lacks, so this one's may not be real."]}, "run_times": {"this_property": ["r²SCAN single point with electric field gradients, 2 runs (9 atoms, spin-polarised): 4.8 min (1,323 k-points) and 7.1 min (2,916 k-points) on 16 vCPUs (Intel Xeon).", "r²SCAN single point (9 atoms, 756 k-points, spin-polarised): 3.5 min on 16 vCPUs (Intel Xeon).", "Together these used 4.1 vCPU-hours."]}}